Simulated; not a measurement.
{"formula": "Zr5Ga3", "space_group": "P6_3/mcm", "property": "orbital make-up of the electronic states", "method": {"name": "r²SCAN, with Löwdin's projections of the states", "program": "our DFT code", "known_error": "In our tests on 61 crystals, our DFT code and VASP agreed within 0.05 eV on a centre and 1 point on a share nine times in ten, but another choice of orbitals often changes a share by 10 to 60% of itself, and typically moves a centre by 0.1 eV, or by 0.3 for an early metal's d and 0.7 for a metal's p."}, "notes": ["Our DFT code projects the states on free atoms' orbitals, made orthogonal by Löwdin's method, and our own script averages over energy, so counts and shares are approximate.", "A shell's centre is the mean energy of the middle 80% of its filled states, over all its element's atoms, and its marks are the means around their 10% and 90% points. Its count includes its share of the bonds, so a formally empty shell has one too.", "Energies are from the Fermi level, and states are counted down to −17 eV. A shell may have gaps between its marks, so its centre is a mean and needn't be a level. Weight in a distant band can pull a mark far out, and the centre too.", "Densities of states are of both spins, and are converged to about 5%, except beside narrow peaks and in dips. Those at the Fermi level are averaged over about 0.1 eV, so beside a steep edge they take in its tail.", "The rest of the states lies in shells that aren't named, such as most elements' outer s, or in no orbital, as between the atoms. Most metals' empty p shells aren't projected on, so their neighbours' counts and shares take in part of that weight."], "caution": "The crystal's structure or ground state is in some doubt; see the notes after the results.", "structure": {"cell": {"a": 8.091, "c": 5.768}, "sites": [["Zr", "4d", "1/3", "2/3", 0], ["Zr", "6g", 0.2429, 0, 0.25], ["Ga", "6g", 0.6079, 0, 0.25]], "relaxed_in": "r²SCAN", "starting_structure": "a calculated one from the Materials Project"}, "values": {"filled_shells": {"Zr 4d": {"electrons_per_atom": 2.9, "centre_eV": -1.33, "lower_mark_eV": -4.4, "upper_mark_eV": -0.2}, "Ga 4s": {"electrons_per_atom": 1.1, "centre_eV": -6.25, "lower_mark_eV": -7.4, "upper_mark_eV": -3.6}, "Ga 4p": {"electrons_per_atom": 2.5, "centre_eV": -1.72, "lower_mark_eV": -4.0, "upper_mark_eV": -0.4}}, "states_at_the_fermi_level_per_eV_per_atom": 0.63, "mean_states_per_eV_per_atom_in_ranges_from_the_fermi_level": {"−1.5 to 0 eV": 1.18, "−0.3 to 0 eV": 1.03, "0 to 0.3 eV": 0.56, "0 to 1.5 eV": 0.68}, "shares_at_the_fermi_level_percent": {"Zr 4d": 87, "Ga 4p": 9, "the rest": 4}, "states_at_the_fermi_level_per_eV_per_atom_of_its_element": {"Zr 4d": 0.88, "Ga 4s": 0.007, "Ga 4p": 0.15}}, "ground_state": {"method": "r²SCAN", "program": "our DFT code", "energy_above_hull_meV_per_atom": 4, "magnetic_order": "ferromagnetic"}, "notes_on_the_results": {"notes": ["Within 1.5 eV of the Fermi level the density of states, per eV and atom and averaged over about 0.1 eV, is highest (1.56) at −0.90 eV. It stays above half of that from −1.43 to −0.08 eV. Within 1.5 eV of the Fermi level it is lowest (0.37) at +0.40 eV.", "The remaining notes are on the crystal's structure and ground state.", "Learned potentials relaxed some other structures of this formula and put them higher, and DFT didn't calculate them, so one may still be lower.", "DFT often gives a metal weak moments that the real one lacks, so this one's may not be real."]}, "run_times": {"this_property": ["Our DFT code, r²SCAN single point with density of states (16 atoms, 150 k-points, 1,200-point k-mesh for the density of states, spin-polarised): 43 s on 16 vCPUs (AMD EPYC)."]}}